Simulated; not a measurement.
{"series": "Pt adatoms on Ru(0001), with a pseudomorphic cap beneath them", "what_changes": "the cap", "about": "These values are gathered from the members' own records, and the series may have further members that aren't given here. A pair of members is compared in the methods that have both. The methods disagree on it if two put it in opposite orders, each by more than any stated margin, and it's otherwise too close to tell if one is within that margin. Signs are counted likewise. A percentage is null where the mean size is within the margin. Agreement between methods doesn't show that they're right.", "quantities": [{"quantity": "barrier for hopping, in the easiest direction, in eV", "methods_and_checks": [{"for": ["none"], "about": "Plane-wave PAW in the DFT code. Sites and paths were searched on a learned potential that was corrected to each member's first method, and were converged in every semilocal one, while any hybrid's values are single points. A barrier for hopping is the highest saddle on the lowest route that was found from the adatom's lowest site to a copy of it, less that site's energy. On flat faces, mostly of metals, r²SCAN+rVV10's barriers have a median error of 26% against 87 measurements, which misses our mark of 20%."}, {"for": ["1 Pt layer", "2 Pt layers"], "about": "Plane-wave PAW in the DFT code. Sites and paths were searched on a learned potential that was corrected to each member's first method, and were converged in every semilocal one, while any hybrid's values are single points. A barrier for hopping is the highest saddle on the lowest route that was found from the adatom's lowest site to a copy of it, less that site's energy. On flat faces, mostly of metals, r²SCAN+rVV10's barriers have a median error of 26% against 87 measurements, which misses our mark of 20%. No strained, capped, alloyed or partly covered metal was among them."}], "members": [{"member": "none", "r²SCAN+rVV10": 0.287, "PBEsol": 0.274, "RPBE": 0.235}, {"member": "1 Pt layer", "r²SCAN+rVV10": 0.187, "PBEsol": 0.182, "RPBE": 0.164}, {"member": "2 Pt layers", "r²SCAN+rVV10": 0.269, "PBEsol": 0.256, "RPBE": 0.227}], "agreement": {"margin": 0.02, "all methods": {"on_each_member's_sign": {"agree": 3, "disagree": 0}, "on_each_pair's_order": {"agree": 2, "disagree": 0, "too_close_to_tell": 1}}, "PBEsol against r²SCAN+rVV10": {"on_each_member's_sign": {"agree": 3, "disagree": 0}, "on_each_pair's_order": {"agree": 2, "disagree": 0, "too_close_to_tell": 1}, "mean_difference": -0.0103, "mean_absolute_difference_as_percent_of_the_mean_size": 4.2, "mean_absolute_difference_in_changes_between_members_as_percent_of_their_mean_size": 8.0}, "RPBE against r²SCAN+rVV10": {"on_each_member's_sign": {"agree": 3, "disagree": 0}, "on_each_pair's_order": {"agree": 2, "disagree": 0, "too_close_to_tell": 1}, "mean_difference": -0.039, "mean_absolute_difference_as_percent_of_the_mean_size": 15.7, "mean_absolute_difference_in_changes_between_members_as_percent_of_their_mean_size": 29.0}}}, {"quantity": "adsorption energy, in eV", "methods_and_checks": ["Plane-wave PAW in the DFT code. Sites and paths were searched on a learned potential that was corrected to each member's first method, and were converged in every semilocal one, while any hybrid's values are single points. An adsorption energy is from the clean slab and the free atom, and is negative where the atom binds. Against 26 measured adsorption energies of metal atoms, nearly all on metals, r²SCAN+rVV10's median error is 26% (0.53 eV; always guessing the measured median gives 15%), and it binds too strongly in 21. That misses our mark of 10%."], "members": [{"member": "none", "r²SCAN+rVV10": -5.581, "PBEsol": -5.83, "RPBE": -4.638}, {"member": "1 Pt layer", "r²SCAN+rVV10": -4.214, "PBEsol": -4.435, "RPBE": -3.303}, {"member": "2 Pt layers", "r²SCAN+rVV10": -4.625, "PBEsol": -4.812, "RPBE": -3.665}], "agreement": {"margin": 0.02, "all methods": {"on_each_member's_sign": {"agree": 3, "disagree": 0}, "on_each_pair's_order": {"agree": 3, "disagree": 0}}, "PBEsol against r²SCAN+rVV10": {"on_each_member's_sign": {"agree": 3, "disagree": 0}, "on_each_pair's_order": {"agree": 3, "disagree": 0}, "mean_difference": -0.219, "mean_absolute_difference_as_percent_of_the_mean_size": 4.6, "mean_absolute_difference_in_changes_between_members_as_percent_of_their_mean_size": 4.5}, "RPBE against r²SCAN+rVV10": {"on_each_member's_sign": {"agree": 3, "disagree": 0}, "on_each_pair's_order": {"agree": 3, "disagree": 0}, "mean_difference": 0.938, "mean_absolute_difference_as_percent_of_the_mean_size": 19.5, "mean_absolute_difference_in_changes_between_members_as_percent_of_their_mean_size": 3.6}}}]}